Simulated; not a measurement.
{"formula": "BiSc2TaO8", "space_group": "Cmmm", "property": "orbital make-up of the electronic states", "method": {"name": "r²SCAN, with Löwdin's projections of the states", "program": "our DFT code", "known_error": "In our tests on 61 crystals, our DFT code and VASP agreed within 0.05 eV on a centre and 1 point on a share nine times in ten, but another choice of orbitals often changes a share by 10 to 60% of itself, and typically moves a centre by 0.1 eV, or by 0.3 for an early metal's d and 0.7 for a metal's p."}, "notes": ["Our DFT code projects the states on free atoms' orbitals, made orthogonal by Löwdin's method, and our own script averages over energy, so counts and shares are approximate.", "A shell's centre is the mean energy of the middle 80% of its filled states, over all its element's atoms, and its marks are the means around their 10% and 90% points. Its count includes its share of the bonds, so a formally empty shell has one too.", "What a shell has below the lowest energy that is counted, as in the 2s bands of N, O and F, is left out, so its count can be short.", "Energies are from the valence-band top, and states are counted down to −12 eV, or −17 for Bi 6s. A shell may have gaps between its marks, so its centre is a mean and needn't be a level. Weight in a distant band can pull a mark far out, and the centre too.", "The shares of the highest filled and the lowest empty state are means over any states that are degenerate with them. Those within 0.3 eV can differ, since a flatter band nearby can outweigh that state.", "The rest of the states lies in shells that aren't named, such as most elements' outer s, or in no orbital, as between the atoms. Most metals' empty p shells aren't projected on, so their neighbours' counts and shares take in part of that weight.", "The d shell of Sc is wide enough to take in part of the neighbours' states, so its weight in the filled states can be too high.", "These states are calculated without spin–orbit coupling, which would split Bi 6p and Ta 5d."], "structure": {"cell": {"a": 6.67, "b": 6.898, "c": 6.452}, "sites": [["Bi", "2a", 0, 0, 0], ["Sc", "4l", 0, 0.5, 0.2584], ["Ta", "2d", 0, 0, 0.5], ["O", "4g", 0.3051, 0, 0], ["O", "4h", 0.2951, 0, 0.5], ["O", "8n", 0, 0.1911, 0.2641]], "relaxed_in": "r²SCAN", "starting_structure": "a calculated one from the Alexandria database"}, "values": {"filled_shells": {"Bi 6s": {"electrons_per_atom": 1.0, "centre_eV": -9.08, "lower_mark_eV": -9.3, "upper_mark_eV": -8.0}, "Bi 6p": {"electrons_per_atom": 1.0, "centre_eV": -4.48, "lower_mark_eV": -5.2, "upper_mark_eV": -2.7}, "Sc 3d": {"electrons_per_atom": 1.1, "centre_eV": -2.79, "lower_mark_eV": -4.7, "upper_mark_eV": -1.2}, "Ta 5d": {"electrons_per_atom": 2.2, "centre_eV": -3.83, "lower_mark_eV": -5.0, "upper_mark_eV": -2.1}, "O 2p": {"electrons_per_atom": 4.9, "centre_eV": -2.35, "lower_mark_eV": -4.6, "upper_mark_eV": -0.8}}, "shares_within_0.3_eV_of_the_valence_band_top_percent": {"O 2p": 98, "the rest": 1}, "shares_within_0.3_eV_of_the_conduction_band_bottom_percent": {"O 2p": 36, "Bi 6s": 30, "Ta 5d": 20, "Sc 3d": 6, "the rest": 8}, "shares_of_the_highest_filled_state_percent": {"O 2p": 99}, "shares_of_the_lowest_empty_state_percent": {"O 2p": 33, "Bi 6s": 29, "Ta 5d": 20, "Sc 3d": 6, "the rest": 12}}, "ground_state": {"method": "r²SCAN", "program": "our DFT code", "energy_above_hull_meV_per_atom": 59, "magnetic_order": "none"}, "notes_on_the_results": {"notes": ["The remaining notes are on the crystal's structure and ground state.", "At its size, the gap in r²SCAN is typically 20 to 40% too narrow, by our tests, and can be under half the real one."]}, "run_times": {"this_property": ["Our DFT code, r²SCAN single point with density of states (12 atoms, 180 k-points, 1,296-point k-mesh for the density of states): 13 s on 16 vCPUs (AMD EPYC)."]}}